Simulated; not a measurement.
{"formula": "Ba4Nb2O9", "space_group": "P6_3/m", "property": "relaxed structure and formation energy", "method": {"name": "r²SCAN", "program": "dft", "known_error": "On oxides and halides in our tests, it missed measured formation enthalpies by 0.07 eV per atom and volumes by 1% on average. Its competing phases and elements may have used one too. Put on one zero, their energies agreed within 0.13 meV per atom in nine of ten, but about one magnetic run in fifty ended in another state."}, "notes": ["A learned potential took the relaxation's first steps, and DFT finished it. No distortion of lower symmetry was looked for, except any that an order of spins or orbitals brings, so the crystal may be unstable against one.", "The hull is built from a list of measured and predicted phases of these elements, in the same method. Most of those were relaxed by a learned potential and then loosely by DFT, which in a few left the potential's cell as it was.", "In our tests the cohesive energies of 22 transition metals missed by 0.4 eV per atom on average, and a compound carries its elements' errors in proportion.", "A label such as Ba1 counts that element's sites, in the structure's order.", "The formation energy is relative to bcc Ba, bcc Nb and O₂ molecules.", "In a wide-gap oxide of Ti, V, Nb, Ta, Mo or W, the gap in r²SCAN is typically 0 to 15% below the measured edge of absorption, by our tests."], "values": {"formation_energy_eV_per_atom": -3.145, "energy_above_hull_meV_per_atom": 0, "cohesive_energy_eV_per_atom": 6.25, "band_gap_eV": 4.12, "gap_is_direct": true, "least_direct_gap_eV": 4.12, "density_g_per_cm3": 5.49, "volume_Å3_per_atom": 17.71, "magnetic_order": "none", "dimensions_of_bonding": 3, "is_polar": false, "nearest_neighbours_Å": {"Nb–O": 1.89, "Ba–O": 2.63}, "neighbours": {"Ba1": "12 O (3 at 2.76, 6 at 3.02 and 3 at 3.35 Å) [distorted BaO₁₂ anticuboctahedron]", "Ba2": "6 O at 2.63 Å [BaO₆ octahedron, angles 78 to 102°]", "Ba3": "6 O (3 at 2.67 and 3 at 2.76 Å) [3 more O at 3.49 Å]", "Nb": "6 O (3 at 1.89 and 3 at 2.17 Å) [NbO₆ octahedron, uneven bonds, angles 77 to 102°]", "O1": "2 Nb at 2.17 Å (88° apart) and 4 Ba (3 at 2.76 and 1 at 3.35 Å)", "O2": "1 Nb at 1.89 Å and 3 Ba (1 at 2.63, 1 at 2.67 and 1 at 3.02 Å)"}, "shortest_distances_of_other_pairs_Å": {"Nb–Nb": 3.01, "Ba–Nb": 3.54, "Ba–Ba": 3.8}, "lowest_mixture_of_other_formulas": [{"formula": "Ba6Nb2O11", "space_group": "P1", "share_of_atoms": 0.543, "formation_energy_eV_per_atom": -3.081, "structure_is_by_analogy": true}, {"formula": "Ba5Nb4O15", "space_group": "P-3m1", "share_of_atoms": 0.457, "formation_energy_eV_per_atom": -3.21, "structure_is_from": "the Materials Project"}], "energy_above_that_mixture_meV_per_atom": -5}, "structure": {"cell": {"a": 6.089, "c": 16.547}, "sites": [["Ba", "2a", 0, 0, 0.25], ["Ba", "2b", 0, 0, 0], ["Ba", "4f", "1/3", "2/3", 0.1351], ["Nb", "4f", "1/3", "2/3", 0.6591], ["O", "6h", 0.4733, 0.0431, 0.25], ["O", "12i", 0.1101, 0.3553, 0.6088]], "relaxed_in": "r²SCAN", "before_relaxation": {"source": "a calculated one from the Materials Project", "space_group": "P6_3/m", "cell": {"a": 6.142, "c": 16.636}, "sites": [["Ba", "2a", 0, 0, 0.25], ["Ba", "2b", 0, 0, 0], ["Ba", "4f", "1/3", "2/3", 0.1349], ["Nb", "4f", "1/3", "2/3", 0.6589], ["O", "6h", 0.4718, 0.0426, 0.25], ["O", "12i", 0.1088, 0.3548, 0.6082]]}}, "notes_on_the_results": {"notes": ["Through its 12 O, Ba1 shares faces with 8 Ba and 6 Nb, and corners with 6 Ba. Through its 6 O, Ba2 shares faces with 2 Ba, and corners with 6 Ba (Ba–O–Ba 104°) and 6 Nb. Through its 6 O, Ba3 shares faces with 4 Ba, edges with 3 Nb, and corners with 3 Ba (Ba–O–Ba 104°) and 3 Nb. Through its 6 O, Nb shares faces with 3 Ba and 1 Nb, edges with 3 Ba, and corners with 6 Ba.", "Another structure of this formula, one from the Materials Project in space group P-3m1, lies 26 meV per atom above the crystal.", "The relaxed crystal is itself among the listed phases, one from the Materials Project, and the Materials Project or the COD lists a sample in its space group.", "No moments survive from a start with parallel spins.", "The band gap is direct, at M."]}, "run_times": {"relaxation_and_ground_state": ["The learned potential PET-MAD, first guess at the structure, which DFT may not use (30 atoms): 11 s on 4 vCPUs (AMD EPYC).", "r²SCAN single point, 2 runs (30 atoms): 11 s (32 k-points, spin-polarised) and 11 s (108 k-points) on 16 vCPUs (AMD EPYC).", "r²SCAN relaxation (30 atoms, 32 k-points, 5 steps): 12 s on 16 vCPUs (AMD EPYC).", "r²SCAN single point with band energies, 2 runs (30 atoms, 32 k-points): 17 s (bands at 26 k-points) and 20 s (bands at 50 k-points) on 16 vCPUs (AMD EPYC).", "Together these used 20 vCPU-minutes."]}}